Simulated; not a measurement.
{"formula": "BiCoO(AsO4)", "space_group": "P-1", "property": "band gap", "method": {"name": "HSE06, without phonons or spin–orbit coupling, but for the values that name the coupling", "program": "dft", "known_error": "In our tests on 44 magnetic insulators of 3d metals, HSE06 missed the measured gap, mostly an edge of absorption, by 0.7 eV on average, and was usually too wide."}, "notes": ["Whether the gap is direct is judged in the zone of the magnetic cell, which is twice as large as the crystal's primitive cell and folds its bands.", "Excitations within a partly filled d shell can absorb light far below this gap.", "That is with the moments along c, and is only an estimate, since a magnet's band edges may be other states in the two methods.", "The remaining notes are on the crystal's structure and ground state.", "r²SCAN+U can choose the wrong magnetic order, or give one to a crystal that really has none."], "caution": "The crystal's structure or ground state is in some doubt; see the notes after the results.", "structure": {"cell": {"a": 5.268, "b": 6.842, "c": 6.867, "alpha": 110.15, "beta": 108.15, "gamma": 96.37}, "sites": [["Bi", "2i", 0.0898, 0.2612, 0.0279], ["Co", "2i", 0.3346, 0.8721, 0.7293], ["As", "2i", 0.3452, 0.3163, 0.6113], ["O", "2i", 0.0854, 0.2781, 0.3715], ["O", "2i", 0.2279, 0.1579, 0.7243], ["O", "2i", 0.2687, 1.0045, 0.0453], ["O", "2i", 0.3676, 0.7443, 0.4239], ["O", "2i", 0.4267, 0.5796, 0.7904]], "relaxed_in": "r²SCAN+U (U = 2.3 eV on Co)", "starting_structure": "a calculated one from the Materials Project"}, "values": {"band_gap_eV": 4.02, "gap_type": "indirect", "least_direct_gap_eV": 4.1, "band_gap_with_spin_orbit_eV": 3.8, "sizes_of_the_largest_moments_within_atomic_spheres_μB": {"Co": 2.62}}, "ground_state": {"method": "r²SCAN+U", "program": "dft", "energy_above_hull_meV_per_atom": 0, "band_gap_eV": 3.32, "band_gap_with_spin_orbit_eV": 3.09, "magnetic_order": "antiferromagnetic"}, "notes_on_the_results": {"notes": ["The gap with spin–orbit coupling is HSE06's, less the 0.22 eV that the coupling takes from the gap in r²SCAN+U on this structure.", "The remaining notes are on the crystal's structure and ground state.", "The ground state's band edges weren't searched for again with spin–orbit coupling, so its gap with that may be too wide."]}, "run_times": {"this_property": ["HSE06 single point with band energies (32 atoms, 16 k-points, bands at 5 k-points, spin-polarised): 14 min on 16 vCPUs (AMD EPYC)."]}}